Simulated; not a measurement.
{"formula": "Sr2SmNbO6", "space_group": "P2_1/c", "property": "band gap under pressure", "method": {"name": "r²SCAN, from cells of slightly less and more volume with the shape and atoms relaxed, at 0 K", "program": "our DFT code", "known_error": "In our tests of r²SCAN on nine mostly stiff crystals without moments, the gap's dE/d ln V was on average 1.0 eV from the measured one and its dE/dP 7 meV per GPa, though a soft crystal's error per GPa can be many times that; none of those tests used our PAW files with 4f in the core."}, "notes": ["With 4f held in the core, the band edges are those of the other electrons, and the real crystal may have a 4f level between them.", "The remaining notes are on the crystal's structure and ground state.", "Sm is calculated as trivalent, with its 4f electrons held in the core, so their moment and levels are left out. Its PAW file is pslibrary's, regenerated with an added f projector that was set by agreement with VASP.", "Sm's empty 4f level may really lie below the conduction band, and narrow the gap.", "The gap in r²SCAN is usually too narrow, unless a real 4f level lies inside it."], "caution": "The crystal's structure or ground state is in some doubt; see the notes after the results.", "structure": {"cell": {"a": 5.845, "b": 5.969, "c": 10.15, "beta": 124.89}, "sites": [["Sr", "4e", 0.2599, 0.0428, 0.7491], ["Sm", "2a", 0, 0, 0], ["Nb", "2d", 0.5, 0, 0.5], ["O", "4e", 0.1789, 0.0313, 0.2695], ["O", "4e", 0.2712, 0.6898, 0.0454], ["O", "4e", 0.3653, 0.2258, 0.0515]], "relaxed_in": "r²SCAN", "starting_structure": "a calculated one from the Materials Project"}, "values": {"gap_slope_with_pressure_meV_per_GPa": 13.5, "gap_slope_with_log_volume_eV": -1.92, "least_direct_gap_slope_with_log_volume_eV": -2.74, "hydrostatic_bulk_modulus_GPa": 143}, "ground_state": {"method": "r²SCAN", "program": "our DFT code", "energy_above_hull_meV_per_atom": 0, "band_gap_eV": 3.76, "magnetic_order_without_4f_moments": "none"}, "notes_on_the_results": {"notes": ["With 2% less and more volume (steps of 0.02 in ln V), and the shape and atoms relaxed, the pressure changes by +2.98 and −2.73 GPa, which is a bulk modulus of 143 GPa. Each 1% of volume changes a by 0.33%, b by 0.32% and c by 0.33%, and the angles too.", "The r²SCAN gap changes by +37 meV when squeezed and by −40 meV when stretched, so dE/d ln V is −1.92 eV and dE/dP is 13.5 meV per GPa.", "The least direct gap changes by +54 meV when squeezed and by −56 meV when stretched, so its dE/d ln V is −2.74 eV and its dE/dP is 19.2 meV per GPa.", "The remaining notes are on the crystal's structure and ground state.", "Learned potentials relaxed some other structures of this formula and put them higher, and DFT didn't calculate them, so one may still be lower."]}, "run_times": {"this_property": ["Our DFT code, r²SCAN relaxation in a fixed cell, 9 runs (20 atoms, 140 k-points): from 16 s (1 step) to 31 s (4 steps) on 16 vCPUs, summing to 3.2 min.", "Our DFT code, r²SCAN single point with band energies, 3 runs (20 atoms, 36 k-points, bands at 60 k-points): 12 to 14 s each on 16 vCPUs (AMD EPYC), summing to 39 s.", "Together these used 62 vCPU-minutes."]}}